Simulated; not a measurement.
{"material": "amorphous SiO₂/largely crystalline HfO₂ with an oxide layer of 50% Sc and 50% Sr", "family": "dipole layers between amorphous silica and largely crystalline hafnia", "design": {"dopant": "Sr", "codopant": "Sc", "share": 50}, "added_cations_1e14_per_cm2": {"Sc": 3.63, "Sr": 3.63}, "method": "Learned potentials made this structure. NEP89 quenched the two films, and PET-MAD relaxed them, and then, with every mass set to 25 u, melted the middle of the stack at 5000 K, held it at 3200 K for 4.5 ps, cooled it to 1400 K in 9 ps and then to 100 K, and relaxed it. r²SCAN at 500 eV (PAW, Γ point, dipole correction) then relaxed it for up to 12 steps, towards 0.12 eV/Å. Atoms tagged 0 stayed where the potentials put them, and those tagged 2 moved as one body. The undoped stacks' and crystalline oxides' values were calculated beforehand in the DFT code, with the same PAW files. A threshold shift is the vacuum step of a blank, which is the same stack with a layer of HfO₂, less this stack's.", "check_against_measurements": "This method missed its check: for six elements, differences between mean shifts were 0.32 V off, where 0.25 was allowed and predicting no change gives 0.44. That supports a large change's direction, and not its size. The other quantities are unchecked. Measured with Sc alone, in other stacks: −0.05 V for a whole film of its oxide, with fixed charge taken out (Adachi et al., ECS Transactions 11(4), 157, 2007). Measured with Sr alone, in other stacks: the most negative of five caps of unknown dose (Kirsch et al., Applied Physics Letters, 2008), whose shifts were 0.25 to 0.6 V in size (Sivasubramani et al., VLSI Symposium 2007).", "limits": "There is no silicon channel, gate metal or fixed charge, and the layer was put at the interface by hand. The potentials have no explicit long-range electrostatics. PET-MAD's energies favour large dipoles more than r²SCAN's do, so it probably exaggerates differences between layers. The slab's free faces can set its gap. The melt's height is fixed by an assumed volume for each oxide, which the added thickness mostly repeats.", "note": "This is one small glass. Its step scatters from glass to glass by 0.6 to 1.2 V, depending on the layer, so only the mean of many is a prediction. A state's shares are as the DFT code divides it among the atoms, and another division would give other shares.", "zero_of_the_shifts": "The blank only adds HfO₂ to HfO₂, which should shift nothing, yet its vacuum step lies 0.26 ± 0.05 V from that of the stack with no layer, for an unknown cause. So the zero of these shifts is unsure by about that much, and those from the blank were mostly more negative than the measured ones.", "threshold_shift_of_all_cells_V": {"mean": -0.715, "standard_error": 0.079, "cells": 128, "mean_from_the_stack_with_no_layer": -0.45}, "r2SCAN": {"vacuum_step_hafnia_less_silica_eV": -0.418, "slab_gap_eV": 3.856, "highest_filled_state_shares": {"O": 0.95, "Si": 0.0, "Hf": 0.05, "Sr": 0.0, "Sc": 0.0}, "lowest_empty_state_shares": {"O": 0.59, "Si": 0.18, "Hf": 0.05, "Sr": 0.13, "Sc": 0.05}, "threshold_shift_V": -0.951, "largest_force_left_eV_per_angstrom": 0.088, "dopants": {"Sc": {"effective_coordination_number": 4.32, "oxygen_bond_angstrom": 2.051, "share_of_its_oxygens_on_Si": 0.57, "share_of_its_oxygens_on_Hf": 0.43}, "Sr": {"effective_coordination_number": 4.58, "oxygen_bond_angstrom": 2.479, "share_of_its_oxygens_on_Si": 0.68, "share_of_its_oxygens_on_Hf": 0.42}}, "Si_O_Si_bridges": 41, "oxygens_on_one_Si": 14, "O_O_bonds": 0}, "structure_from_the_learned_potentials": {"cell_angstrom": [10.5, 10.5, 29.0], "elements": "O O Si O O O O Si Si O O Si O O O Si O O Si Si Si O O Si O O O Si O O Si Si O O O O O Si Si O O O Si Si O O Si O O Si O O O O O O O O O Si O Si Si O O O O Si Si O O Si Hf O O O Hf Hf O O O Hf O Hf O Hf Hf O O Hf Hf O O O O Hf O O O O Hf Hf O Hf Hf O O O O O O O O O Hf Hf Hf Hf O O O O O Hf O O Hf O O O O Hf O O O Hf Hf O O O Hf O O O O Sr Sc O O Sr O O O Sc Sr Sc Sr O O O O Sc", "tags": "100010111010110001101101111100110011101101010001000101011110010100001000112212121111212222222122211212122112112211121222122111111112122211221221111111111111111111", "positions_angstrom": [[9.929, 1.679, 12.149], [0.514, 7.755, 8.071], [7.578, 5.099, 6.109], [5.448, 2.96, 7.463], [1.4, 0.033, 12.712], [6.96, 9.418, 5.892], [0.585, 7.419, 17.86], [0.396, 3.73, 15.579], [2.606, 0.562, 9.559], [1.35, 4.02, 5.525], [3.735, 9.785, 13.362], [0.034, 3.964, 6.509], [1.477, 1.501, 10.102], [9.769, 9.43, 12.041], [3.249, 5.728, 5.755], [6.077, 6.374, 8.363], [7.47, 6.648, 5.535], [9.766, 6.114, 9.679], [10.291, 0.205, 12.878], [3.808, 7.034, 6.519], [8.665, 2.633, 11.673], [9.259, 4.198, 11.443], [5.039, 7.69, 5.69], [3.708, 10.121, 16.355], [0.719, 5.928, 11.875], [7.361, 9.044, 13.072], [7.88, 1.82, 10.389], [4.904, 5.078, 10.841], [6.71, 7.757, 7.796], [0.316, 5.029, 7.701], [7.982, 0.45, 9.402], [2.658, 9.654, 12.138], [4.504, 6.445, 7.893], [2.979, 3.756, 7.596], [0.276, 5.155, 16.383], [3.384, 10.35, 10.864], [1.625, 3.733, 14.504], [4.164, 3.02, 8.42], [9.647, 5.835, 11.253], [3.508, 0.985, 15.425], [4.05, 3.232, 5.272], [1.904, 6.297, 9.617], [5.555, 2.891, 5.857], [4.089, 0.83, 13.877], [9.461, 0.794, 8.703], [3.743, 1.508, 8.829], [9.966, 0.881, 7.174], [7.85, 9.603, 10.38], [0.534, 10.145, 6.861], [2.902, 4.169, 6.005], [2.411, 9.718, 8.6], [5.867, 6.102, 9.955], [6.595, 4.036, 5.345], [7.55, 2.618, 12.784], [0.008, 2.388, 6.897], [9.747, 0.175, 14.394], [8.682, 7.077, 11.77], [3.504, 5.768, 11.487], [2.273, 8.101, 11.775], [0.559, 6.25, 8.712], [9.084, 4.483, 5.943], [8.312, 8.752, 11.81], [1.488, 8.949, 7.515], [4.397, 3.846, 9.803], [8.576, 0.774, 6.363], [6.12, 1.372, 5.682], [6.996, 5.216, 7.644], [7.029, 0.372, 6.618], [2.121, 6.583, 11.208], [2.605, 8.134, 6.629], [6.599, 0.377, 8.242], [6.583, 7.89, 6.172], [1.814, 1.923, 18.377], [5.872, 6.977, 17.873], [6.546, 5.451, 23.72], [1.627, 0.203, 21.914], [4.432, 3.573, 19.483], [2.738, 8.95, 22.196], [8.533, 3.746, 18.171], [9.404, 3.701, 21.715], [3.49, 0.097, 17.935], [1.717, 5.634, 18.044], [8.854, 0.774, 17.889], [9.88, 3.773, 19.673], [4.104, 1.953, 23.684], [1.874, 8.946, 18.406], [0.152, 0.199, 23.301], [4.157, 0.203, 21.72], [9.353, 1.952, 23.675], [2.741, 1.952, 22.204], [7.988, 5.45, 22.192], [9.351, 5.455, 23.671], [6.548, 8.946, 23.72], [3.074, 1.877, 20.052], [1.295, 1.951, 23.728], [5.403, 0.197, 23.305], [4.155, 3.7, 21.72], [0.34, 8.946, 19.866], [8.415, 6.964, 18.01], [6.874, 3.698, 21.913], [4.473, 7.04, 19.624], [5.402, 7.198, 23.298], [1.115, 3.775, 18.569], [5.402, 3.699, 23.306], [7.99, 1.95, 22.198], [8.297, 5.469, 20.129], [3.07, 5.322, 19.85], [1.625, 3.701, 21.914], [5.611, 5.352, 19.879], [6.244, 0.14, 18.242], [9.402, 7.199, 21.709], [6.874, 0.199, 21.91], [0.298, 5.642, 19.758], [6.017, 3.674, 18.026], [7.183, 1.964, 18.381], [0.15, 3.7, 23.303], [7.03, 8.734, 18.143], [2.738, 5.452, 22.198], [1.294, 5.453, 23.722], [9.406, 0.204, 21.713], [5.555, 8.774, 19.724], [4.152, 7.198, 21.714], [6.547, 1.947, 23.724], [4.661, 0.132, 19.668], [8.279, 1.906, 20.096], [0.338, 1.916, 19.889], [9.775, 0.237, 19.588], [5.626, 1.944, 19.848], [3.502, 2.919, 17.749], [3.047, 9.061, 20.072], [0.832, 0.146, 18.066], [0.149, 7.2, 23.295], [8.272, 8.999, 19.797], [1.621, 7.201, 21.903], [4.104, 8.948, 23.67], [7.988, 8.949, 22.19], [7.121, 5.325, 18.521], [7.406, 1.445, 15.896], [6.872, 7.2, 21.903], [1.296, 8.947, 23.72], [9.701, 7.27, 19.59], [9.354, 8.951, 23.666], [4.103, 5.453, 23.676], [2.982, 5.226, 16.538], [0.801, 2.364, 16.5], [4.263, 7.064, 15.899], [9.49, 1.372, 16.015], [9.416, 3.216, 15.076], [5.672, 4.317, 11.958], [5.478, 2.01, 11.42], [3.145, 7.276, 18.159], [5.706, 0.994, 13.893], [5.199, 3.823, 15.097], [6.758, 2.813, 14.595], [1.613, 3.01, 12.057], [6.929, 10.043, 14.89], [9.666, 7.317, 15.921], [2.542, 9.01, 16.264], [7.82, 8.941, 16.272], [5.134, 9.458, 15.934], [3.529, 1.967, 12.93], [3.41, 3.474, 15.739]]}, "structure_after_r2SCAN": {"cell_angstrom": [10.5, 10.5, 29.0], "elements": "O O Si O O O O Si Si O O Si O O O Si O O Si Si Si O O Si O O O Si O O Si Si O O O O O Si Si O O O Si Si O O Si O O Si O O O O O O O O O Si O Si Si O O O O Si Si O O Si Hf O O O Hf Hf O O O Hf O Hf O Hf Hf O O Hf Hf O O O O Hf O O O O Hf Hf O Hf Hf O O O O O O O O O Hf Hf Hf Hf O O O O O Hf O O Hf O O O O Hf O O O Hf Hf O O O Hf O O O O Sr Sc O O Sr O O O Sc Sr Sc Sr O O O O Sc", "tags": "100010111010110001101101111100110011101101010001000101011110010100001000112212121111212222222122211212122112112211121222122111111112122211221221111111111111111111", "positions_angstrom": [[9.969, 1.526, 12.116], [0.514, 7.755, 8.071], [7.578, 5.099, 6.109], [5.448, 2.96, 7.463], [1.476, -0.065, 12.641], [6.96, 9.418, 5.892], [0.923, 6.792, 17.655], [0.5, 3.202, 15.468], [2.61, 0.558, 9.524], [1.35, 4.02, 5.525], [3.883, 9.567, 13.161], [0.034, 3.964, 6.509], [1.439, 1.465, 10.016], [9.867, 9.297, 11.799], [3.249, 5.728, 5.755], [6.077, 6.374, 8.363], [7.47, 6.648, 5.535], [9.779, 6.054, 9.664], [10.35, 0.015, 12.74], [3.808, 7.034, 6.519], [8.732, 2.522, 11.679], [9.331, 4.082, 11.408], [5.039, 7.69, 5.69], [3.918, 9.485, 16.106], [0.754, 5.845, 11.837], [7.438, 8.915, 12.892], [7.888, 1.729, 10.422], [4.927, 5.088, 10.828], [6.71, 7.757, 7.796], [0.316, 5.029, 7.701], [7.988, 0.402, 9.385], [2.721, 9.561, 12.038], [4.504, 6.445, 7.893], [2.979, 3.756, 7.596], [0.458, 4.582, 16.327], [3.399, 10.367, 10.81], [1.642, 3.292, 14.326], [4.164, 3.02, 8.42], [9.685, 5.715, 11.225], [3.701, 0.45, 15.353], [4.05, 3.232, 5.272], [1.923, 6.244, 9.566], [5.555, 2.891, 5.857], [4.329, 0.506, 13.832], [9.461, 0.794, 8.703], [3.743, 1.508, 8.829], [9.966, 0.881, 7.174], [7.895, 9.498, 10.254], [0.534, 10.145, 6.861], [2.902, 4.169, 6.005], [2.411, 9.718, 8.6], [5.88, 6.115, 9.948], [6.595, 4.036, 5.345], [7.636, 2.595, 12.804], [0.008, 2.388, 6.897], [9.787, -0.191, 14.224], [8.72, 6.948, 11.724], [3.511, 5.729, 11.447], [2.26, 8.05, 11.64], [0.559, 6.25, 8.712], [9.084, 4.483, 5.943], [8.388, 8.627, 11.656], [1.488, 8.949, 7.515], [4.444, 3.832, 9.805], [8.576, 0.774, 6.363], [6.12, 1.372, 5.682], [6.996, 5.216, 7.644], [7.029, 0.372, 6.618], [2.129, 6.514, 11.153], [2.605, 8.134, 6.629], [6.599, 0.377, 8.242], [6.583, 7.89, 6.172], [2.163, 1.287, 18.128], [6.23, 6.29, 17.643], [6.942, 4.742, 23.472], [2.023, -0.506, 21.666], [4.787, 2.902, 19.218], [3.134, 8.241, 21.948], [8.9, 2.992, 17.929], [9.799, 2.992, 21.468], [3.814, -0.6, 17.709], [2.042, 5.0, 17.824], [9.128, -0.068, 17.684], [10.244, 3.104, 19.43], [4.499, 1.244, 23.436], [2.22, 8.295, 18.186], [0.547, -0.51, 23.053], [4.553, -0.505, 21.472], [9.748, 1.243, 23.427], [3.136, 1.244, 21.957], [8.384, 4.741, 21.944], [9.746, 4.746, 23.423], [6.943, 8.237, 23.472], [3.434, 1.191, 19.775], [1.69, 1.242, 23.48], [5.798, -0.512, 23.057], [4.55, 2.991, 21.473], [0.724, 8.283, 19.66], [8.763, 6.321, 17.79], [7.269, 2.989, 21.665], [4.835, 6.349, 19.37], [5.797, 6.489, 23.05], [1.479, 3.13, 18.348], [5.797, 2.99, 23.058], [8.385, 1.241, 21.95], [8.68, 4.751, 19.866], [3.452, 4.646, 19.592], [2.02, 2.992, 21.667], [5.99, 4.659, 19.627], [6.536, -0.578, 17.988], [9.797, 6.49, 21.461], [7.27, -0.51, 21.663], [0.669, 4.985, 19.534], [6.38, 2.984, 17.774], [7.492, 1.244, 18.175], [0.545, 2.992, 23.056], [7.396, 8.052, 17.957], [3.134, 4.743, 21.95], [1.689, 4.744, 23.474], [9.801, -0.505, 21.465], [5.936, 8.069, 19.498], [4.548, 6.489, 21.466], [6.942, 1.238, 23.476], [5.005, -0.576, 19.423], [8.654, 1.182, 19.856], [0.702, 1.251, 19.631], [10.15, -0.439, 19.37], [5.962, 1.249, 19.596], [3.809, 2.359, 17.468], [3.434, 8.36, 19.829], [1.174, -0.499, 17.824], [0.545, 6.491, 23.048], [8.648, 8.302, 19.607], [2.016, 6.492, 21.656], [4.5, 8.239, 23.423], [8.384, 8.24, 21.942], [7.49, 4.629, 18.277], [7.623, 0.898, 15.899], [7.268, 6.491, 21.655], [1.691, 8.238, 23.472], [10.073, 6.608, 19.364], [9.749, 8.242, 23.418], [4.498, 4.744, 23.428], [3.169, 4.667, 16.194], [0.989, 1.802, 16.285], [4.698, 6.34, 15.668], [9.72, 0.816, 15.955], [9.477, 2.735, 15.037], [5.698, 4.4, 11.984], [5.582, 2.099, 11.568], [3.501, 6.622, 17.901], [5.933, 0.69, 13.863], [5.496, 3.472, 15.011], [7.104, 2.447, 14.729], [1.737, 2.772, 12.031], [7.113, 9.583, 14.805], [10.0, 6.78, 15.744], [2.749, 8.389, 16.01], [8.016, 8.27, 16.005], [5.319, 8.867, 15.593], [3.715, 1.808, 13.127], [3.64, 2.95, 15.443]]}, "run_times": ["melt and quench of 2 cells with the learned potential PET-MAD, 64 runs (162 atoms): 1,805 to 4,701 s each on 4 vCPUs (AMD EPYC, Intel Xeon).", "r²SCAN relaxation, 128 runs (162 atoms): 118 to 1,779 s each on 16 vCPUs (AMD EPYC, Intel Xeon).", "HSE06 single point, 4 runs (162 atoms): 430 to 992 s each on 16 vCPUs (AMD EPYC, Intel Xeon)."]}